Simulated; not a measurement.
{"material": "amorphous Sn₅₆Zn₄₄ oxide", "family": "amorphous oxide semiconductors", "design": {"base": "Zn", "second": "Sn", "second_percent": 56, "third": null, "third_percent": 0, "fourth": null, "fourth_percent": 0}, "nominal_atomic_percent": {"O": 60.94, "Sn": 21.88, "Zn": 17.19}, "method": "One cell of this glass, which learned potentials quenched from the melt and DFT then relaxed. One cell's values scatter about the glass's. Springs kept the hot anions from pairing. So fast a quench leaves more disorder than a real glass has, and the composition may really crystallise or unmix. VASP then calculated the cells in r²SCAN+rVV10 at one k-point, without spin. A cell counts as relaxed if no force is over 0.15 eV/Å. A learned potential proposes how the ions follow a strain or a field, and directions in which it slides are pinned. That can leave one cell's modulus a fifth too high. The moduli are Voigt's averages, an upper bound. Neighbours are counted within 1.32 times the cation's usual distance to its three nearest anions, and their means are over the cations. The mean bond length averages each kind of bond's median. The formation energy is from the elements' crystals and molecules, whose runs had their own cutoff and k-meshes, with no correction. The electrons' responses are plain r²SCAN's. ε∞ is from our DFT code, by perturbation theory on a 3×3×3 mesh, with the cells as VASP had relaxed them. The ions' part of κ is VASP's, with Born charges from a finite field at one k-point. The spectrum is VASP's, of independent electrons on a 3×3×3 mesh, with the empty bands raised by HSE06's shift. Tauc's line is fitted where α is 30,000 to 200,000 per cm, and no gap is given where it ends well below the cells' lowest transitions. The index is at 633 nm, from our DFT code's ε∞, with that spectrum's dispersion.", "check_against_measurements": {"summary": "Against measurements on dense films and bulk glasses of oxides and oxynitrides, this method's mean error, and its root-mean-square error in a change, were: density 1% low and 5% (45 cases); Young's modulus 18% low and 21% (29 cases); index 1% high and 3% (34 cases); dielectric constant κ 3% low and 37% (76 cases); Tauc gap 13% low and 23% (31 cases, and 1 with no value). Over amorphous materials of all sorts, they were 1% high and 2% for 50 bond lengths, and 1% high and 13% for 53 coordination numbers. No formation energy or thermal conductivity was compared. Those cases had ε∞ from VASP's finite field at one k-point, so the index and κ with our DFT code's ε∞ haven't been compared with measurements.", "properties": {"density": {"bar": "met", "least_change_taken_as_resolved": "12%"}, "Young's modulus": {"bar": "missed, with an error in a change of 21% (23% among films), against a bar of 11% and 64% for predicting no change", "least_change_taken_as_resolved": "26%"}, "refractive index": {"bar": "missed, with an error in a change of 4.1% among films, against a bar of 3.5% and 19% for predicting no change", "least_change_taken_as_resolved": "7%"}, "dielectric constant κ": {"bar": "missed, with an error in a change of 37% (45% among films), against a bar of 15% and 90% for predicting no change", "least_change_taken_as_resolved": "57%"}, "mean bond length": {"bar": "missed, with an error in a change of 2.7% among films, against a bar of 2% and 22% for predicting no change", "least_change_taken_as_resolved": "4%"}, "mean coordination number": {"bar": "missed, with an error in a change of 13% (15% among films), against a bar of 10% and 69% for predicting no change", "least_change_taken_as_resolved": "17%"}}}, "atoms_in_the_cell": {"O": 61, "Sn": 22, "Zn": 17}, "density_g_per_cm3": 6.421, "youngs_modulus_gpa": 127.909, "mean_coordination": 5.231, "mean_bond_length_angstrom": 2.05, "formation_energy_ev_per_atom": -1.709, "static_dielectric_constant": 15.204, "refractive_index": 2.152, "bulk_modulus_gpa": 132.839, "shear_modulus_gpa": 47.744, "electronic_dielectric_constant": 4.379, "hse06_gap_between_levels_at_gamma_ev": 2.282, "failures": [], "structure_from_the_learned_potential": {"cubic_cell_side_angstrom": 10.689, "positions_angstrom": {"O": [[6.949, 5.184, 9.527], [5.696, 3.938, 3.901], [9.914, 0.89, 10.571], [0.59, 7.385, 5.825], [5.991, 9.563, 8.77], [10.427, 7.744, 3.336], [9.545, 4.156, 5.217], [7.794, 9.387, 6.22], [5.533, 1.076, 6.751], [9.249, 1.374, 3.413], [5.15, 8.839, 1.478], [2.242, 10.229, 5.577], [0.021, 1.721, 7.52], [8.483, 3.171, 10.662], [8.743, 6.947, 6.192], [0.637, 9.421, 7.746], [5.256, 9.221, 5.908], [2.5, 7.801, 3.441], [7.413, 9.053, 3.62], [4.69, 7.142, 9.512], [2.763, 2.169, 7.278], [9.105, 3.949, 7.9], [3.21, 9.541, 8.243], [1.107, 2.446, 4.551], [10.634, 8.751, 10.47], [4.009, 5.989, 1.748], [9.42, 6.986, 8.544], [1.802, 0.495, 9.488], [3.618, 7.093, 6.592], [8.52, 3.878, 2.634], [3.412, 0.775, 1.488], [10.057, 9.796, 5.333], [1.667, 7.007, 9.118], [9.223, 9.709, 1.892], [6.509, 0.863, 3.801], [6.899, 6.407, 1.597], [9.436, 6.107, 0.983], [0.686, 3.484, 9.727], [3.715, 1.916, 4.443], [8.751, 9.878, 8.491], [6.356, 7.065, 7.154], [2.817, 3.609, 2.197], [1.495, 5.787, 1.027], [7.022, 4.711, 6.325], [7.098, 0.313, 0.617], [2.669, 8.447, 0.448], [8.152, 6.59, 3.827], [0.592, 2.353, 1.934], [4.27, 9.745, 3.678], [3.445, 4.62, 9.785], [1.523, 4.625, 6.91], [7.665, 1.698, 8.746], [4.515, 4.302, 7.195], [3.244, 5.039, 4.622], [1.451, 10.386, 2.858], [7.827, 8.28, 0.237], [8.128, 1.257, 6.127], [4.921, 2.006, 9.616], [5.414, 6.85, 4.408], [6.229, 3.394, 1.25], [0.523, 5.065, 3.536]], "Sn": [[4.737, 8.337, 7.74], [0.973, 9.021, 4.421], [8.905, 9.877, 10.523], [8.649, 7.705, 2.12], [7.019, 7.761, 5.251], [8.391, 0.007, 4.567], [4.825, 0.386, 5.026], [9.748, 2.397, 9.234], [3.224, 9.482, 2.034], [9.64, 8.575, 7.155], [2.309, 1.75, 3.01], [5.161, 5.056, 5.451], [7.141, 0.108, 7.617], [6.722, 2.066, 10.492], [1.638, 9.11, 9.493], [10.198, 3.205, 3.509], [1.68, 0.463, 7.334], [3.044, 6.429, 10.566], [2.32, 5.703, 2.932], [9.95, 6.203, 4.66], [7.851, 4.84, 0.891], [7.965, 5.74, 7.862]], "Zn": [[5.122, 5.155, 8.897], [10.347, 0.59, 1.849], [10.465, 6.795, 10.205], [10.685, 3.52, 6.702], [4.655, 2.442, 7.737], [3.396, 1.118, 10.256], [2.193, 3.783, 8.53], [5.416, 7.113, 2.451], [4.695, 4.058, 2.226], [1.861, 6.516, 7.123], [1.358, 3.804, 0.752], [6.008, 8.377, 10.429], [6.385, 10.199, 2.255], [8.025, 3.114, 6.313], [7.048, 2.744, 3.221], [3.836, 8.097, 4.93], [2.538, 3.419, 5.601]]}}, "structure_relaxed_by_dft": {"cubic_cell_side_angstrom": 10.671, "positions_angstrom": {"O": [[6.942, 5.172, 9.531], [5.669, 3.939, 3.912], [9.903, 0.889, 10.548], [0.608, 7.369, 5.806], [5.98, 9.551, 8.761], [10.41, 7.725, 3.327], [9.518, 4.15, 5.212], [7.788, 9.373, 6.208], [5.514, 1.06, 6.746], [9.241, 1.367, 3.408], [5.137, 8.834, 1.464], [2.251, 10.202, 5.562], [0.003, 1.716, 7.493], [8.478, 3.166, 10.65], [8.741, 6.932, 6.184], [0.635, 9.406, 7.723], [5.254, 9.193, 5.898], [2.491, 7.788, 3.427], [7.397, 9.031, 3.612], [4.689, 7.115, 9.498], [2.757, 2.162, 7.262], [9.083, 3.951, 7.887], [3.207, 9.498, 8.219], [1.1, 2.436, 4.549], [10.621, 8.733, 10.451], [3.995, 5.993, 1.741], [9.408, 6.975, 8.545], [1.797, 0.493, 9.458], [3.65, 7.04, 6.573], [8.494, 3.868, 2.64], [3.406, 0.784, 1.482], [10.045, 9.781, 5.32], [1.667, 6.992, 9.09], [9.208, 9.692, 1.898], [6.488, 0.858, 3.798], [6.883, 6.395, 1.603], [9.425, 6.091, 0.992], [0.688, 3.482, 9.691], [3.706, 1.91, 4.434], [8.736, 9.861, 8.481], [6.377, 7.074, 7.164], [2.814, 3.61, 2.191], [1.477, 5.788, 1.013], [6.989, 4.714, 6.327], [7.084, 0.311, 0.605], [2.662, 8.437, 0.44], [8.138, 6.568, 3.824], [0.591, 2.36, 1.926], [4.261, 9.72, 3.668], [3.433, 4.601, 9.795], [1.52, 4.62, 6.885], [7.648, 1.702, 8.727], [4.494, 4.295, 7.204], [3.222, 5.041, 4.611], [1.448, 10.373, 2.848], [7.818, 8.259, 0.242], [8.111, 1.259, 6.11], [4.915, 2.024, 9.607], [5.407, 6.838, 4.405], [6.215, 3.39, 1.258], [0.511, 5.051, 3.517]], "Sn": [[4.74, 8.309, 7.732], [0.971, 9.004, 4.404], [8.895, 9.856, 10.51], [8.635, 7.687, 2.118], [7.01, 7.747, 5.244], [8.376, 0.004, 4.55], [4.805, 0.374, 5.02], [9.729, 2.396, 9.215], [3.219, 9.473, 2.021], [9.622, 8.556, 7.152], [2.302, 1.755, 2.999], [5.125, 5.065, 5.458], [7.129, 0.108, 7.603], [6.716, 2.07, 10.479], [1.637, 9.096, 9.467], [10.17, 3.193, 3.505], [1.66, 0.47, 7.305], [3.038, 6.423, 10.547], [2.305, 5.699, 2.92], [9.937, 6.186, 4.657], [7.838, 4.832, 0.901], [7.95, 5.733, 7.863]], "Zn": [[5.114, 5.123, 8.91], [10.335, 0.595, 1.838], [10.481, 6.761, 10.201], [10.662, 3.523, 6.69], [4.654, 2.436, 7.724], [3.382, 1.138, 10.227], [2.207, 3.783, 8.502], [5.404, 7.114, 2.45], [4.692, 4.071, 2.222], [1.873, 6.503, 7.1], [1.374, 3.791, 0.731], [6.001, 8.358, 10.408], [6.376, 10.187, 2.242], [7.994, 3.114, 6.303], [7.014, 2.742, 3.235], [3.826, 8.079, 4.915], [2.533, 3.407, 5.582]]}}, "run_times": ["melt and quench on the learned potential PET-MAD-S 1.6 (102 atoms): 6,243 s on 4 vCPUs (Intel Xeon).", "r²SCAN response to a field in our DFT code, 4 runs (100 to 102 atoms): 28 to 35 s each on one H100."]}